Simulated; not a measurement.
{"formula": "Gd2Mo2O7", "space_group": "I4_1/a", "property": "surface energy and band edges", "of": {"face": "(1 0 0)", "termination": "half a plane of O, with half a plane of GdMo at 0.29 Å, half a plane of O at 0.57 Å and GdMoO3 at 2.12 Å beneath it as cut"}, "method": {"name": "r²SCAN+U (U = 2.7 eV on Mo) on a slab, with HSE06 for the band edges that are marked so", "program": "dft", "known_error": "Magnets with a gap are untested, and on ten faces of other crystals ionisation energies were on average 0.8 eV too low in r²SCAN and 0.4 eV off in HSE06, and up to 1.7 and 1.1 too low. No slab in those tests had a U."}, "notes": ["The slab was started in the crystal's magnetic order, and no other was tried at the face.", "The moments are sizes, for each element's outermost atoms, however deep those lie. Each is within a sphere whose radius is about 0.4 of its atom's shortest bond, so a change in that bond at the face changes the value by that alone.", "The cut isn't flat, but goes round some atoms.", "The cut breaks 10.5 Gd–O (2.25 to 2.56 Å) and 7.9 Mo–O (2.01 to 2.08 Å) bonds per nm², for the two new faces together.", "The slab is bare and stoichiometric. A learned potential (PET-OMat, with Tb for Gd) chose its cut and starting positions, from which r²SCAN+U relaxed it, with its middle held. A reconstruction may have been missed.", "The remaining notes are on the crystal's structure and ground state.", "The gap in r²SCAN+U may be too narrow, but a U on Mo or W can also open a gap in a crystal that is really a metal.", "r²SCAN+U can choose the wrong magnetic order, or give one to a crystal that really has none.", "With a U, an order of the d orbitals can distort a crystal far more than it really does."], "caution": "Some of these results are doubtful; see the notes after them.", "structure": {"origin_choice": 2, "cell": {"a": 7.346, "c": 10.361}, "sites": [["Gd", "8c", 0, 0, 0], ["Mo", "8d", 0, 0, 0.5], ["O", "4a", 0, 0.25, 0.125], ["O", "8e", 0, 0.25, 0.4153], ["O", "16f", 0.2086, 0.0366, 0.6328]], "relaxed_in": "r²SCAN+U (U = 2.7 eV on Mo)", "starting_structure": "a calculated one from the Materials Project", "slab": {"atoms": 110, "thickness_A": 18.4, "surface_cell": {"a": 7.35, "b": 10.36, "gamma": 90.0}}}, "values": {"surface_energy_J_per_m2": 1.35, "ionisation_energy_eV": 4.1, "electron_affinity_eV": 3.29, "ionisation_energy_hse06_eV": 3.97, "electron_affinity_hse06_eV": 3.06, "gap_at_face_eV": 0.81, "tensile_surface_stress_averaged_over_directions_N_per_m": 1.4, "outer_atoms_move_out_from_slab_middle_A": {"O": -0.16}, "moment_within_spheres_of_topmost_atoms_μB": {"Mo": 1.09, "Gd": 6.79}, "their_moment_within_spheres_in_the_crystal_μB": {"Mo": 1.16, "Gd": 6.85}}, "ground_state": {"method": "r²SCAN+U", "program": "dft", "energy_above_hull_meV_per_atom": 0, "magnetic_order": "ferromagnetic"}, "notes_on_the_results": {"notes": ["In HSE06 the crystal and the slab may have their open shells in different states, so its band edges are less sure.", "In the slab's middle, the orbitals that have a U started from the crystal's own filling. Near its faces they went on from a thinner slab's, which had started from that too. The free atoms were slightly shaken. Some or all of the outer Mo ions ended in another filling than the crystal's. The outer ions' other fillings weren't searched, and one may lie lower.", "The remaining notes are on the crystal's structure and ground state.", "The crystal's relaxation began in space group Fd-3m with 22 atoms in the primitive cell, and didn't keep that symmetry."]}, "run_times": {"this_property": ["The learned potential PET-OMat, first guess at the structure, which DFT may not use (22 atoms): 8 s on 4 vCPUs (Intel Xeon).", "The learned potential PET-OMat, screening and relaxations of candidate slabs, 4 runs: from 80 s (at most 96 atoms, 1 face) to 4.6 min (at most 96 atoms, 8 faces) on 16 vCPUs (Intel Xeon), summing to 10 min.", "r²SCAN+U single point, with its SCF unconverged (66 atoms, 16 k-points, spin-polarised, cell with vacuum): 2.7 h on 16 vCPUs (AMD EPYC).", "r²SCAN+U single point, with its SCF unconverged (110 atoms, 12 k-points, spin-polarised, cell with vacuum): 4.9 h on 32 vCPUs (AMD EPYC).", "r²SCAN+U single point, unfinished, 2 runs (spin-polarised, cell with vacuum): 5.0 h (66 atoms, 16 k-points) and 5.0 h (110 atoms, 12 k-points) on 32 vCPUs (AMD EPYC).", "r²SCAN+U relaxation in a fixed cell, 2 runs (spin-polarised): 17 min (22 atoms, 120 k-points, 9 steps) and 73 min (66 atoms, 9 k-points, cell with vacuum, 13 steps) on 16 vCPUs (AMD EPYC).", "r²SCAN+U relaxation in a fixed cell (110 atoms, 9 k-points, spin-polarised, cell with vacuum, 13 steps): 1.8 h on 32 vCPUs (AMD EPYC).", "r²SCAN+U single point, 4 runs (spin-polarised): from 58 s (22 atoms, 120 k-points) to 11 min (66 atoms, 12 k-points, cell with vacuum) on 16 vCPUs (AMD EPYC), summing to 19 min.", "r²SCAN+U single point, 4 runs (spin-polarised): from 4.3 min (22 atoms, 864 k-points) to 3.8 h (110 atoms, 12 k-points, cell with vacuum) on 32 vCPUs, summing to 7.0 h.", "r²SCAN+U single point with band energies (110 atoms, 12 k-points, bands at 17 k-points, spin-polarised, cell with vacuum): 57 min on 32 vCPUs (Intel Xeon).", "r²SCAN+U single point with band energies, 2 runs (22 atoms, bands at 1 k-point, spin-polarised): 44 s (3×3×3 k-mesh) and 81 s (4×4×4 k-mesh) on 4 vCPUs (AMD EPYC).", "HSE06 single point with band energies, 2 runs (22 atoms, 3×3×3 k-mesh, bands at 2 k-points, spin-polarised): 2.3 to 3.6 min each on 16 vCPUs (AMD EPYC).", "PBEsol+U single point, 2 runs (22 atoms, 2×2×2 k-mesh, spin-polarised): 15 to 22 s each on 4 vCPUs (Intel Xeon).", "PBEsol+U search for the lowest filling of the orbitals (22 atoms, 2×2×2 k-mesh, spin-polarised, light settings): 61 s on 4 vCPUs (AMD EPYC).", "HSE06 single point (66 atoms, 6 k-points, spin-polarised, cell with vacuum): 1.7 h on 32 vCPUs (AMD EPYC).", "r²SCAN+U single point, out of memory (110 atoms, 12 k-points, spin-polarised, cell with vacuum): 18 s on 32 vCPUs (AMD EPYC).", "Together these used 922 vCPU-hours.", "These runs were for 4 cuts of its faces together."]}}